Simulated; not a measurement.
{"formula": "KAg3Cl4", "space_group": "I-42m", "property": "band gap", "method": {"name": "HSE06, without phonons or spin–orbit coupling, but for the values that name the coupling", "program": "dft", "known_error": "In our tests on 80 compounds of Cu or Ag, HSE06 missed the measured gap by 0.35 eV on average, and was usually too narrow."}, "notes": ["Coordinates of k are in the reciprocal axes of the conventional cell."], "structure": {"cell": {"a": 7.159, "c": 7.39}, "sites": [["K", "2a", 0, 0, 0], ["Ag", "2b", 0, 0, 0.5], ["Ag", "4d", 0, 0.5, 0.25], ["Cl", "8i", 0.22, 0.22, 0.3252]], "relaxed_in": "r²SCAN+rVV10", "starting_structure": "a calculated one from the Alexandria database"}, "values": {"band_gap_eV": 2.25, "gap_type": "indirect", "valence_top_at": "zone-boundary point k = (0, 0, 1)", "conduction_bottom_at": "Γ", "least_direct_gap_eV": 2.56, "least_direct_gap_at": "Γ", "band_gap_with_spin_orbit_eV": 2.24}, "ground_state": {"method": "r²SCAN+rVV10", "program": "dft", "energy_above_hull_meV_per_atom": 43, "band_gap_eV": 1.3, "magnetic_order": "none"}, "notes_on_the_results": {"notes": ["The gap with spin–orbit coupling is HSE06's, less the 0.01 eV that the coupling takes from the gap in r²SCAN on this structure."]}, "run_times": {"this_property": ["HSE06 single point with band energies (8 atoms, 5×5×5 k-mesh, bands at 1 k-point): 33 s on 16 vCPUs (Intel Xeon).", "r²SCAN single point, 2 runs (8 atoms): 6 s (75 k-points) and 13 s (192 k-points) on 4 vCPUs (Intel Xeon).", "r²SCAN single point with band energies, 2 runs (8 atoms, 75 k-points): 16 s (bands at 36 k-points) and 18 s (bands at 6 k-points) on 4 vCPUs (Intel Xeon).", "r²SCAN+SOC single point with band energies (8 atoms, 75 k-points, with a search for the band edges over many further k-points): 23 s on 16 vCPUs (Intel Xeon).", "Together these used 18 vCPU-minutes.", "Of these, the runs added for a study of the band edges with spin–orbit coupling (methods run: r²SCAN, r²SCAN+SOC) used 9.7 vCPU-minutes.", "A calculation may also rest on runs that weren't added for it."]}}